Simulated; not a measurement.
{"formula": "La8Ir2Pt3", "space_group": "C2/m", "property": "orbital make-up of the electronic states", "method": {"name": "r²SCAN, with Löwdin's projections of the states", "program": "our DFT code", "known_error": "In our tests on 61 crystals, our DFT code and VASP agreed within 0.05 eV on a centre and 1 point on a share nine times in ten, but another choice of orbitals often changes a share by 10 to 60% of itself, and typically moves a centre by 0.1 eV, or by 0.3 for an early metal's d and 0.7 for a metal's p."}, "notes": ["Our DFT code projects the states on free atoms' orbitals, made orthogonal by Löwdin's method, and our own script averages over energy, so counts and shares are approximate.", "A shell's centre is the mean energy of the middle 80% of its filled states, over all its element's atoms, and its marks are the means around their 10% and 90% points. Its count includes its share of the bonds, so a formally empty shell has one too.", "Energies are from the Fermi level, and states are counted down to −12 eV, or −17 for La 5d. A shell may have gaps between its marks, so its centre is a mean and needn't be a level. Weight in a distant band can pull a mark far out, and the centre too.", "Densities of states are of both spins, and are converged to about 5%, except beside narrow peaks and in dips. Those at the Fermi level are averaged over about 0.1 eV, so beside a steep edge they take in its tail.", "The rest of the states lies in shells that aren't named, such as most elements' outer s, or in no orbital, as between the atoms. Most metals' empty p shells aren't projected on, so their neighbours' counts and shares take in part of that weight.", "The d shell of La is wide enough to take in part of the neighbours' states, so its weight in the filled states and at the Fermi level can be too high.", "The f shell of La is empty in the free atom, so its count is mixed in from other states, and its weight in the filled states and at the Fermi level depends much on the projection.", "These states are calculated without spin–orbit coupling, which would split Ir 5d and Pt 5d."], "values": {"filled_shells": {"La 5d": {"electrons_per_atom": 2.0, "centre_eV": -2.32, "lower_mark_eV": -4.1, "upper_mark_eV": -0.3}, "La 4f": {"electrons_per_atom": 0.2, "centre_eV": -2.5, "lower_mark_eV": -4.0, "upper_mark_eV": -0.3}, "Ir 5d": {"electrons_per_atom": 8.0, "centre_eV": -2.78, "lower_mark_eV": -3.4, "upper_mark_eV": -2.4}, "Pt 5d": {"electrons_per_atom": 8.9, "centre_eV": -3.82, "lower_mark_eV": -4.3, "upper_mark_eV": -3.2}}, "states_at_the_fermi_level_per_eV_per_atom": 0.78, "mean_states_per_eV_per_atom_in_ranges_from_the_fermi_level": {"−1.5 to 0 eV": 0.56, "−0.3 to 0 eV": 0.75, "0 to 0.3 eV": 0.86, "0 to 1.5 eV": 1.36}, "shares_at_the_fermi_level_percent": {"La 5d": 68, "La 4f": 7, "Pt 5d": 2, "Ir 5d": 2, "the rest": 22}, "states_at_the_fermi_level_per_eV_per_atom_of_its_element": {"La 5d": 0.86, "La 4f": 0.084, "Ir 5d": 0.083, "Pt 5d": 0.067}}, "structure": {"cell": {"a": 14.79, "b": 8.56, "c": 7.145, "beta": 109.91}, "sites": [["La", "4i", 0.1214, 0, 0.7404], ["La", "4i", 0.3731, 0, 0.2807], ["La", "8j", 0.1312, 0.2374, 0.2687], ["Ir", "4i", 0.2539, 0, 0.5154], ["Pt", "2a", 0, 0, 0], ["Pt", "4h", 0, 0.2521, 0.5]], "relaxed_in": "r²SCAN", "starting_structure": "a calculated one from the Alexandria database"}, "ground_state": {"method": "r²SCAN", "program": "our DFT code", "energy_above_hull_meV_per_atom": 29, "magnetic_order": "none"}, "notes_on_the_results": {"notes": ["Within 1.5 eV of the Fermi level the density of states, per eV and atom and averaged over about 0.1 eV, is highest (1.92) at +1.00 eV. Within 1.5 eV of the Fermi level it is lowest (0.41) at −0.50 eV."]}, "run_times": {"this_property": ["Our DFT code, r²SCAN single point with density of states (13 atoms, 150 k-points, 810-point k-mesh for the density of states): 1.8 min on 16 vCPUs (AMD EPYC)."]}}